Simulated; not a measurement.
{"formula": "Ca2Ge2Sb", "space_group": "P4/mbm", "property": "Bader charges", "method": {"name": "r²SCAN+rVV10, with Bader's analysis of the density", "program": "our DFT code", "known_error": "In our tests on over 100 crystals, our DFT code's and VASP's mean charges of an element differed by 0.01 e in the median, and by about 0.3 e at most, in perchlorates, where our DFT code's match a calculation with all the electrons."}, "notes": ["A Bader charge is not an oxidation state: in a salt it's usually smaller, and in an alloy it also counts how the atoms share the space.", "Our own script averages the atoms' charges, and gives any maximum of the density on a bond between two like atoms of a non-metal or metalloid to those atoms.", "Electrons between the atoms, as in an electride, count as an atom's unless the density has a maximum there.", "The values leave out spin–orbit coupling."], "values": {"mean_charges_e": {"Ca": 1.38, "Ge": -1.08, "Sb": -0.61}, "mean_basin_volumes_Å3": {"Ca": 14.5, "Ge": 29.1, "Sb": 35.5}}, "structure": {"cell": {"a": 7.509, "c": 4.358}, "sites": [["Ca", "4g", 0.1786, 0.6786, 0], ["Ge", "4h", 0.3832, 0.8832, 0.5], ["Sb", "2b", 0, 0, 0.5]], "relaxed_in": "r²SCAN+rVV10", "starting_structure": "a calculated one from the Alexandria database"}, "ground_state": {"method": "r²SCAN+rVV10", "program": "our DFT code", "energy_above_hull_meV_per_atom": 109, "magnetic_order": "none"}, "run_times": {"this_property": ["Our DFT code, r²SCAN+rVV10 single point with Bader charges (10 atoms, 350 k-points): 31 s on 4 vCPUs (AMD EPYC)."]}}